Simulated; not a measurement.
{"film": "amorphous InGaZnO₄", "defect": "an oxygen vacancy", "method": "Plane-wave PAW DFT in VASP 6.6.1, with the potentials In_d, Ga_d_GW, Zn, O and H, at 450 eV, in a periodic amorphous cell of about 72 metal atoms, made self-consistent at the one k-point (¼, ¼, ¼). Each run begins with a rough one in PBEsol, which in a charged cell gives a BRMIX warning, as it starts from neutral atoms. Every run is a single point at a structure that r²SCAN relaxed in our DFT code, in a cell that a learned potential had quenched. A defect's structure is a minimum from a search about one site. It needn't be the lowest there, nor its charge the stable one. The cell has one defect for about 100 O, and a uniform background cancels any charge. Its O are matched to the perfect film's by the least movement, which also names any vacant site, and a distance from the defect is from the nearest of that site and its H. r²SCAN and LAK are meta-GGAs, and HSE06 is a screened hybrid. A quadrupole coupling, as NMR sees it, is C_Q = eQV_zz/h, where V_zz is the largest principal value in size of the electric field gradient at the nucleus, with the atoms at rest and no spin. η is that tensor's asymmetry, from 0 to 1, and near 1 the sign of C_Q means little. Q is 2.85783 for ²H, −25.58 for ¹⁷O, 772 for ¹¹⁵In, 107 for ⁷¹Ga and 122 for ⁶⁷Zn, in mb (Pyykkö, Mol. Phys. 116, 1328, 2018), the last good to 8%. The cores are frozen, so their polarisation is left out. The atoms described are any H, any hydroxyl's O, the nearest metal to any H on metal and, where electrons are trapped, the nearby metal or pair of metals whose spheres gain most s electrons in r²SCAN. Beside an H, those must also match the metals that hold the electrons in our DFT code. If that leaves no O or no metal, the most changed one is added, which is that within 4 Å whose 1s level the defect moves most, up or down. In, Ga and Zn count as bonded to O within 2.65, 2.35 and 2.5 Å, and to H within 2.45, 2.2 and 2.25, and H to O within 1.3.", "film's_making": "The film is modelled by 8 cubic, periodic and stoichiometric cells of 168 atoms, with no surface and no hydrogen of their own. A learned potential cooled each from a melt, at 10 K/ps from 1,900 to 700 K, at no pressure. r²SCAN relaxed the cells to zero pressure, though a cube keeps a shear stress of about 1 GPa, and aged them: it put a vacancy (neutral, and +2) or a proton at each O, or a hydride beside each metal atom, relaxed, undid that and relaxed again, and kept any form that was over 0.04 eV lower with no O–O or metal–metal bond. A wider search can still find lower ones. A sputtered or ALD film isn't made so, and its structure may differ.", "known_errors": "Against PySCF's r²SCAN with all electrons in 11 small molecules, the gradients at In, Ga and Zn were on average 10 to 12% too small with the usual potentials, and 2 to 4% with semicore ones, which free the next s and p shells. With either they were about 4% too small at O, and 3% too large at H. In four cells of amorphous InGaZnO₄, semicore potentials raised In's by 10%, Ga's by 9% and Zn's by 4%. No value here is corrected for that. In five defects' cells with the usual potentials, a cutoff of 600 eV or four k-points moved an element's in r²SCAN by under 1% on average. No larger cell was tried, and no second code has repeated a film.", "lab_check": "Against seven measured couplings of Zn, Ga and O in crystalline oxides and hydroxides, r²SCAN's median miss was 20%, which misses our bar of 15%, LAK's 20% and HSE06's 18%. r²SCAN's were 20 to 26% too small at three Ga, 43% at the one Zn, and up to 17% too large at three O. With semicore potentials, which we tried afterwards, its median miss was 18%. We found none at In or H, or in a film.", "series": "Quadrupole couplings: oxygen vacancies in amorphous InGaZnO₄", "cell": {"name": "cell 2, site 148", "atoms_with_no_defect": "In24 Ga24 Zn24 O96", "side_Å": 12.93, "film's_density_g/cm³": 5.84}, "charge": "0", "metals_about_the_vacant_site_in_the_perfect_film": "In2GaZn", "atoms_within_4_Å_of_the_defect_or_described_below,_by_their_numbers_in_this_cell,_xyz_in_Å": "the vacant site: 0.00 0.00 0.00; In 5: -0.87 -0.92 1.62; Zn 64: -2.05 0.58 -0.32; In 13: 0.35 -1.74 -1.53; Ga 24: 1.81 1.16 -1.04; O 112: 0.95 0.19 -2.38; O 93: 2.11 1.30 0.76; O 146: -1.53 -0.83 -1.92; O 142: 0.21 -2.64 0.35; O 126: -1.74 2.47 0.22; O 120: 1.13 2.87 -1.18; Zn 55: -0.87 0.61 -3.14; O 115: 0.39 -0.75 3.36; Ga 33: -0.71 3.37 -1.02; O 78: -3.53 -0.16 0.84; O 135: -1.40 2.34 -2.47; O 129: 3.44 0.30 -1.57; O 131: 2.40 -2.64 -1.37; Zn 53: 1.19 1.08 3.60; In 4: 1.64 3.47 0.97", "about_this_form": ["In r²SCAN this form's highest filled level lies 0.3 to 0.7 eV under the conduction edge. "], "nuclei": [{"nucleus": "¹⁷O of atom 112", "is": "the most changed O within 4 Å", "neighbours_(and_how_many_O_each_metal_has)": "Ga at 1.86 Å (4 O), Zn at 2.02 Å (4 O), In at 2.19 Å (5 O), In at 2.26 Å (6 O)", "from_the_defect_Å": 2.57, "in_the_perfect_film": "Ga at 1.96 Å (5 O), Zn at 1.97 Å (4 O), In at 2.11 Å (6 O), In at 2.23 Å (6 O)", "moved_from_there_Å": 0.09, "in_the_perfect_film_in_r²SCAN": {"C_Q_MHz": 2.19, "η": 0.54}, "C_Q_MHz": {"r²SCAN": 3.2, "LAK": 3.1, "HSE06": 3.3}, "η": {"r²SCAN": 0.47, "LAK": 0.51, "HSE06": 0.41}}, {"nucleus": "¹¹⁵In of atom 5", "is": "a metal with a share of the trapped electrons", "neighbours": "O at 2.15, 2.29, 2.32 and 2.40 Å; nearest metal Zn at 2.73 Å", "from_the_defect_Å": 2.06, "in_the_perfect_film": "O at 2.12, 2.18, 2.18, 2.20, 2.27 and 2.30 Å; nearest metal Zn at 3.08 Å", "moved_from_there_Å": 0.2, "s_electrons_gained_in_r²SCAN": 0.23, "in_the_perfect_film_in_r²SCAN": {"C_Q_MHz": 114, "η": 0.64}, "C_Q_MHz": {"r²SCAN": -277, "LAK": -289, "HSE06": -298}, "η": {"r²SCAN": 0.29, "LAK": 0.29, "HSE06": 0.29}}, {"nucleus": "⁶⁷Zn of atom 64", "is": "a metal with a share of the trapped electrons", "neighbours": "O at 1.99, 2.02, 2.04 and 2.19 Å; nearest metal In at 2.73 Å", "from_the_defect_Å": 2.15, "in_the_perfect_film": "O at 1.99, 2.05, 2.06, 2.13, 2.20 and 2.27 Å; nearest metal Zn at 2.86 Å", "moved_from_there_Å": 0.31, "s_electrons_gained_in_r²SCAN": 0.05, "in_the_perfect_film_in_r²SCAN": {"C_Q_MHz": 3.0, "η": 0.93}, "C_Q_MHz": {"r²SCAN": 8.9, "LAK": 9.5, "HSE06": 9.5}, "η": {"r²SCAN": 0.32, "LAK": 0.19, "HSE06": 0.18}}], "other_atoms_within_4_Å": {"columns": "the atom (and its neighbours), its distance from the defect in Å, C_Q in MHz in the perfect film in r²SCAN, the same here in r²SCAN, LAK and HSE06, and η here in r²SCAN", "rows": ["In 13 (5 O, was 6 O) 2.35 185 186 184 199 0.50", "Ga 24 (4 O, was 5 O) 2.39 -10.0 38.1 38.0 39.1 0.38", "O 93 (In2Ga, was In2GaZn) 2.59 2.00 3.12 2.91 3.28 0.92", "O 146 (InZn3) 2.59 -2.59 -1.96 -1.88 -2.00 0.74", "O 142 (In3Zn) 2.67 0.63 -1.53 -1.43 -1.68 0.47", "O 126 (InGaZn) 3.03 3.93 4.47 4.08 4.71 0.33", "O 120 (In2Ga2) 3.31 -2.36 -2.88 -2.75 -2.97 0.74", "Zn 55 (4 O) 3.31 -22.3 21.9 21.9 22.2 0.76", "O 115 (InGaZn2) 3.47 -2.08 -2.41 -2.35 -2.47 0.36", "Ga 33 (5 O) 3.60 -18.3 -16.2 -16.4 -17.0 0.50", "O 78 (InGaZn2, was In2Zn2) 3.63 2.96 -1.56 -1.52 -1.72 0.19", "O 135 (Ga2Zn, was Ga2Zn2) 3.68 4.31 5.11 4.81 5.25 0.33", "O 129 (In3Ga2) 3.79 2.49 -3.06 -2.99 -3.08 0.74", "O 131 (In2GaZn) 3.82 1.75 1.58 1.46 1.66 0.10", "Zn 53 (4 O) 3.94 20.0 31.3 31.9 31.9 0.30", "In 4 (5 O) 3.96 -207 -185 -184 -197 0.88"]}, "run_times": ["r²SCAN ground state, with core levels and field gradients, in VASP, 2 runs (167 to 168 atoms): 554 to 1,333 s each on 16 vCPUs (AMD EPYC, Intel Xeon).", "LAK ground state, with core levels and field gradients, in VASP (167 atoms): 1,139 s on 16 vCPUs (AMD EPYC).", "HSE06 ground state, with core levels and field gradients, in VASP (167 atoms): 3,249 s on 16 vCPUs (AMD EPYC)."]}